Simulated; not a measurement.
{"formula": "Sr2Pd4Ge3Bi", "space_group": "P-4m2", "property": "Bader charges", "method": {"name": "r²SCAN, with Bader's analysis of the density", "program": "our DFT code", "known_error": "In our tests on over 100 crystals, our DFT code's and VASP's mean charges of an element differed by 0.01 e in the median, and by about 0.3 e at most, in perchlorates, where our DFT code's match a calculation with all the electrons."}, "notes": ["Sites are numbered by element in the order of the structure's list, and are given only where an element's atoms differ by 0.05 e or more.", "A Bader charge is not an oxidation state: in a salt it's usually smaller, and in an alloy it also counts how the atoms share the space.", "Our own script averages the atoms' charges, and gives any maximum of the density on a bond between two like atoms of a non-metal or metalloid to those atoms.", "Electrons between the atoms, as in an electride, count as an atom's unless the density has a maximum there.", "The values leave out spin–orbit coupling."], "structure": {"cell": {"a": 4.493, "c": 10.493}, "sites": [["Sr", "2g", 0, 0.5, 0.2399], ["Pd", "1a", 0, 0, 0], ["Pd", "1b", 0.5, 0.5, 0], ["Pd", "2g", 0, 0.5, 0.651], ["Ge", "1c", 0.5, 0.5, 0.5], ["Ge", "2g", 0, 0.5, 0.8879], ["Bi", "1d", 0, 0, 0.5]], "relaxed_in": "r²SCAN", "starting_structure": "a calculated one from the Alexandria database"}, "values": {"mean_charges_e": {"Sr": 1.43, "Pd": -0.68, "Ge": -0.06, "Bi": 0.04}, "charges_of_unlike_sites_e": {"Pd1": -0.61, "Pd2": -0.6, "Pd3": -0.75, "Ge1": -0.17, "Ge2": 0.0}, "mean_basin_volumes_Å3": {"Sr": 18.7, "Pd": 22.2, "Ge": 19.9, "Bi": 25.9}}, "ground_state": {"method": "r²SCAN", "program": "our DFT code", "energy_above_hull_meV_per_atom": 60, "magnetic_order": "none"}, "run_times": {"this_property": ["Our DFT code, r²SCAN single point with Bader charges (10 atoms, 432 k-points): 43 s on 4 vCPUs (AMD EPYC)."]}}